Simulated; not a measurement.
{"material": "AgZn on 4H-SiC(0001)", "family": "contacts to silicon carbide", "design": {"semiconductor": "4H-SiC", "face": "(0001)", "contact": "AgZn"}, "name": "AgZn on 4H-SiC(0001)", "semiconductor": "4H-SiC", "semiconductor_face": "(0001)", "contact": "AgZn", "contact_structure": "relaxed from COD 9008800", "contact_space_group": "Pm-3m", "spin": "none, so any magnetic order is left out", "terminating_element": null, "segregated_element": null, "method": "Periodic cells of alternating semiconductor and contact, each with two interfaces and its own orientation of the contact, which takes the strain. The learned potential PET-MAD chose each cell's endings and arrangement. Our DFT code then relaxed all but the semiconductor's middle in r²SCAN (PAW, 480 eV). A barrier joins r²SCAN's Fermi level to the bulk's HSE06 band edges through the electrostatic potential in that middle, with spin–orbit coupling in the valence edge. It is the named face's, and the interface energy is the mean of that face's and the opposite one's. The interface energy is against the bulk semiconductor and the strained contact, whose strain energy is the learned potential's, at the chemical potentials given, which are in the middle of any range that is left free, and against the pure element for any added atoms. That with no reservoir has each cell at the potentials that favour it least, of those that the two crystals allow. A relaxation has settled once its forces are under 0.12 eV/Å and the next step promises under 0.03 eV, or once they are under 0.35 eV/Å and two steps have gained under 0.03 eV.", "check_against_measurements": {"summary": "This method failed its comparison with measurements on such contacts. Against 8 published barriers of cleanly laid or reacted contacts on bare 6H-SiC, it was 0.39 eV off (root mean square), and 0.18 eV too high on average. Seven more, on oxygen-covered 3C-SiC, were 0.71 eV too low. Over all 15, the difference between two contacts was 0.51 eV off, which is worse than the 0.41 eV of predicting none, and had the right sign in only 12 of 23 pairs that differ by 0.2 eV or more. Most compounds, and interface energies, are unchecked. The calculated gaps are 0.11 to 0.14 eV under the measured ones in Hara's thesis (Kyoto University). So these values are this method's, and aren't known to be a real contact's.", "properties": {}}, "notes": ["on this polar face the barrier is rough, as the potential's slope in the semiconductor's middle is followed in a straight line to the face", "every interface is clean and at 0 K; the search lets the outer 3 to 4 Å of each crystal mix, which for a reactive metal can take up most or all of the contact, as that may be only 11 Å thick", "the search is short and can miss the lowest arrangement, and the barriers have no image lowering or band bending", "the k-mesh is shifted to leave out the zone's centre, so states at a band's very edge aren't sampled; a negative barrier means that the Fermi level lies in the band, and its size is rough", "VASP supplied the band edges' small steps from the k-mesh to the true extrema, and the spin–orbit shift", "the search could add or remove outer atoms, so the element that meets the contact needn't be the one that usually ends this face"], "caution": "Some of these results are doubtful; see the notes after them.", "electron_barrier_eV": 1.51, "hole_barrier_eV": 1.62, "hse06_band_gap_eV": 3.14, "interface_energy_J_per_m2": 1.74, "interface_energy_with_no_reservoir_J_per_m2": 1.76, "values_are": "means over the cells", "cells_without_a_result": 0, "barrier_standard_error_eV": 0.19, "barrier_standard_error_is": "from the 0.27 eV by which such a contact's cells usually scatter", "chemical_potentials_against_the_elements_eV": {"Si": -0.36, "C": -0.36, "Ag": -0.03, "Zn": -0.03}, "cells": [{"contact_face": "(111)", "contact_strains_percent": [3.9, 3.9], "area_angstrom2": 73.7, "formula": "C81Ag28Si81Zn34", "electron_barrier_eV": 1.65, "hole_barrier_eV": 1.49, "interface_energy_J_per_m2": 1.84, "rough_electron_barrier_at_the_opposite_face_eV": 2.7, "k_mesh": [4, 4, 1], "largest_force_eV_per_angstrom": 0.09, "relaxation_settled": true, "thickest_mixed_layer_angstrom": 0.0, "contact_atoms": 62, "contact_atoms_over_3.6_angstrom_from_the_semiconductors": 43, "structure_from_the_learned_potential": {"lattice_angstrom": [[9.227, 0.0, 0.0], [-4.614, 7.991, 0.0], [-0.254, 3.73, 36.758]], "species": ["Ag", "Ag", "Zn", "Ag", "Zn", "Ag", "Ag", "Ag", "Ag", "Ag", "Zn", "Zn", "Zn", "Zn", "Zn", "Zn", "Zn", "C", "C", "C", "C", "C", "C", "C", "C", "C", "Si", "Si", "Si", "Si", "Si", "Si", "Si", "Si", "Si", "C", "C", "C", "C", "C", "C", "C", "C", "C", "Si", "Si", "Si", "Si", "Si", "Si", "Si", "Si", "Si", "C", "C", "C", "C", "C", "C", "C", "C", "C", "Si", "Si", "Si", "Si", "Si", "Si", "Si", "Si", "Si", "C", "C", "C", "C", "C", "C", "C", "C", "C", "Si", "Si", "Si", "Si", "Si", "Si", "Si", "Si", "Si", "C", "C", "C", "C", "C", "C", "C", "C", "C", "Si", "Si", "Si", "Si", "Si", "Si", "Si", "Si", "Si", "C", "C", "C", "C", "C", "C", "C", "C", "C", "Si", "Si", "Si", "Si", "Si", "Si", "Si", "Si", "Si", "C", "C", "C", "C", "C", "C", "C", "C", "C", "Si", "Si", "Si", "Si", "Si", "Si", "Si", "Si", "Si", "C", "C", "C", "C", "C", "C", "C", "C", "C", "Si", "Si", "Si", "Si", "Si", "Si", "Si", "Si", "Si", "C", "C", "C", "C", "C", "C", "C", "C", "C", "Si", "Si", "Si", "Si", "Si", "Si", "Si", "Si", "Si", "Zn", "Zn", "Ag", "Zn", "Zn", "Ag", "Zn", "Ag", "Ag", "Zn", "Zn", "Zn", "Zn", "Ag", "Ag", "Ag", "Ag", "Zn", "Zn", "Zn", "Zn", "Ag", "Ag", "Ag", "Ag", "Zn", "Zn", "Zn", "Zn", "Ag", "Ag", "Ag", "Ag", "Zn", "Zn", "Zn", "Zn", "Ag", "Ag", "Ag", "Ag", "Zn", "Zn", "Zn", "Zn"], "cartesian_positions_angstrom": [[-0.078, 2.195, -14.705], [3.58, 1.755, -14.855], [-3.329, 6.909, -14.255], [1.395, 6.359, -14.25], [-1.813, 4.474, -14.207], [4.632, 4.452, -14.404], [6.375, 1.699, -14.118], [3.998, 7.977, -12.79], [1.746, 3.137, -12.734], [-1.121, 7.646, -12.838], [-1.356, 2.744, -12.304], [4.56, 2.604, -12.38], [-0.056, 5.215, -12.368], [3.11, 5.412, -12.389], [-3.118, 5.327, -12.284], [1.422, 7.976, -12.248], [1.534, 0.816, -11.77], [1.547, 2.633, -10.4], [3.05, 0.004, -10.396], [0.012, 0.02, -10.391], [7.691, 2.672, -10.338], [4.619, 2.664, -10.381], [-0.007, 5.314, -10.368], [3.076, 5.332, -10.377], [-3.084, 5.316, -10.337], [1.527, 7.994, -10.304], [6.151, 1.781, -9.789], [1.539, 4.432, -9.836], [3.105, 1.785, -9.784], [-0.018, 7.094, -9.814], [3.08, 7.108, -9.813], [-0.02, 1.79, -9.769], [4.601, 4.435, -9.798], [-1.537, 4.442, -9.773], [-3.084, 7.073, -9.768], [1.537, 4.427, -7.897], [6.149, 1.779, -7.869], [3.074, 1.769, -7.873], [0.002, 1.776, -7.865], [-0.017, 7.099, -7.881], [3.082, 7.102, -7.881], [4.606, 4.432, -7.876], [-1.543, 4.436, -7.859], [-3.082, 7.1, -7.861], [1.534, 6.211, -7.274], [4.616, 0.882, -7.256], [3.072, 3.548, -7.259], [7.685, 0.886, -7.255], [1.537, 0.884, -7.25], [6.146, 3.548, -7.246], [-0.0, 3.553, -7.253], [4.606, 6.206, -7.251], [-1.541, 6.21, -7.246], [1.537, 6.218, -5.36], [4.613, 0.888, -5.347], [3.075, 3.552, -5.35], [4.613, 6.215, -5.346], [7.691, 0.886, -5.347], [6.148, 3.548, -5.343], [-1.538, 6.214, -5.344], [1.538, 0.89, -5.342], [0.0, 3.556, -5.346], [3.074, 7.102, -4.735], [6.152, 1.773, -4.732], [4.612, 4.439, -4.73], [-3.076, 7.103, -4.733], [-0.001, 1.779, -4.734], [-1.542, 4.438, -4.731], [-0.0, 7.103, -4.734], [3.076, 1.777, -4.732], [1.539, 4.443, -4.734], [3.076, 7.103, -2.836], [6.152, 1.776, -2.836], [4.614, 4.44, -2.836], [-3.076, 7.103, -2.836], [0.0, 1.776, -2.836], [-1.538, 4.44, -2.836], [0.0, 7.103, -2.836], [3.076, 1.776, -2.836], [1.538, 4.44, -2.836], [0.0, 0.0, -2.205], [7.69, 2.664, -2.205], [6.152, 5.327, -2.205], [-1.538, 7.991, -2.205], [1.538, 2.664, -2.205], [0.0, 5.327, -2.205], [1.538, 7.991, -2.205], [4.614, 2.664, -2.205], [3.076, 5.327, -2.205], [0.0, 0.0, -0.312], [7.69, 2.664, -0.312], [6.152, 5.327, -0.312], [-1.538, 7.991, -0.312], [1.538, 2.664, -0.312], [0.0, 5.327, -0.312], [1.538, 7.991, -0.312], [4.614, 2.664, -0.312], [3.076, 5.327, -0.312], [3.076, 7.103, 0.312], [6.152, 1.776, 0.312], [4.614, 4.44, 0.312], [-3.076, 7.103, 0.312], [0.0, 1.776, 0.312], [-1.538, 4.44, 0.312], [0.0, 7.103, 0.312], [3.076, 1.776, 0.312], [1.538, 4.44, 0.312], [3.076, 7.103, 2.199], [6.152, 1.776, 2.199], [4.614, 4.44, 2.199], [-3.076, 7.103, 2.199], [0.0, 1.776, 2.199], [-1.538, 4.44, 2.199], [0.0, 7.103, 2.199], [3.076, 1.776, 2.199], [1.538, 4.44, 2.199], [1.538, 6.215, 2.83], [4.614, 0.888, 2.83], [3.076, 3.552, 2.83], [4.614, 6.215, 2.83], [7.69, 0.888, 2.83], [6.152, 3.552, 2.83], [-1.538, 6.215, 2.83], [1.538, 0.888, 2.83], [0.0, 3.552, 2.83], [1.538, 6.213, 4.726], [4.618, 0.886, 4.73], [3.078, 3.551, 4.729], [4.613, 6.212, 4.725], [7.69, 0.89, 4.724], [6.151, 3.553, 4.727], [-1.538, 6.212, 4.728], [1.538, 0.888, 4.729], [-0.0, 3.548, 4.724], [3.077, 7.106, 5.345], [6.153, 1.779, 5.357], [4.614, 4.439, 5.351], [-3.075, 7.104, 5.346], [-0.001, 1.776, 5.351], [-1.535, 4.438, 5.349], [-0.001, 7.099, 5.353], [3.078, 1.774, 5.349], [1.534, 4.437, 5.349], [-1.535, 4.433, 7.239], [4.612, 4.435, 7.237], [-3.068, 7.109, 7.233], [0.003, 7.096, 7.247], [3.082, 7.11, 7.232], [-0.003, 1.776, 7.241], [1.53, 4.431, 7.241], [6.15, 1.775, 7.251], [3.076, 1.774, 7.241], [6.154, 5.33, 7.853], [-1.529, 7.99, 7.874], [-0.006, 5.324, 7.888], [3.071, 5.331, 7.848], [7.689, 2.661, 7.877], [1.54, 7.986, 7.878], [-4.604, 7.995, 7.87], [4.607, 2.663, 7.883], [1.536, 2.652, 7.878], [6.152, 5.327, 9.724], [-1.513, 7.986, 9.77], [3.052, 5.332, 9.717], [7.683, 2.661, 9.768], [-0.012, 5.318, 9.801], [1.536, 7.99, 9.768], [0.026, 0.016, 9.759], [4.587, 2.673, 9.795], [1.533, 2.641, 9.768], [-3.062, 7.092, 10.404], [-1.57, 4.434, 10.412], [4.604, 4.473, 10.36], [0.018, 7.099, 10.449], [6.143, 1.779, 10.43], [3.104, 7.103, 10.382], [1.545, 4.424, 10.403], [3.063, 1.763, 10.442], [-0.014, 1.782, 10.444], [-2.632, 6.976, 12.795], [4.301, 5.625, 12.477], [0.232, 7.174, 12.998], [5.934, 1.811, 12.839], [3.086, 7.825, 12.734], [-2.176, 4.32, 12.887], [1.757, 4.006, 12.708], [2.944, 1.431, 13.016], [-0.217, 2.153, 13.051], [-3.992, 8.272, 14.74], [4.124, 3.56, 13.885], [-0.079, 4.852, 14.375], [1.948, 8.388, 14.887], [-1.591, 7.184, 15.262], [2.604, 5.818, 14.528], [6.26, 3.04, 15.271], [1.682, 2.951, 15.21], [-0.713, 2.062, 16.071], [-3.729, 5.65, 14.947], [3.99, 1.579, 15.899], [0.888, 6.477, 16.37], [3.874, 4.323, 16.569], [1.633, 8.896, 17.432], [-1.124, 4.786, 16.787], [-3.272, 9.02, 17.385], [6.075, 3.478, 17.877], [3.57, 7.135, 16.73], [1.38, 4.068, 17.657], [-1.026, 7.617, 17.85], [1.202, 6.626, 19.101], [3.602, 2.436, 18.594], [-3.426, 6.179, 17.81], [-0.707, 2.688, 18.762], [3.445, 5.235, 19.06], [1.687, 9.631, 19.947], [-1.232, 5.353, 19.479], [-3.244, 9.414, 20.132], [-0.656, 8.271, 20.395], [1.221, 4.131, 20.368], [3.806, 7.9, 19.409], [5.503, 4.168, 20.303], [1.805, 7.629, 21.565], [3.404, 2.764, 21.335], [-3.161, 6.875, 20.417], [-1.305, 3.364, 21.387]]}, "structure_relaxed_in_r2scan": {"lattice_angstrom": [[9.227, 0.0, 0.0], [-4.614, 7.991, 0.0], [-0.329, 3.708, 36.737]], "species": ["Ag", "Ag", "Zn", "Ag", "Zn", "Ag", "Ag", "Ag", "Ag", "Ag", "Zn", "Zn", "Zn", "Zn", "Zn", "Zn", "Zn", "C", "C", "C", "C", "C", "C", "C", "C", "C", "Si", "Si", "Si", "Si", "Si", "Si", "Si", "Si", "Si", "C", "C", "C", "C", "C", "C", "C", "C", "C", "Si", "Si", "Si", "Si", "Si", "Si", "Si", "Si", "Si", "C", "C", "C", "C", "C", "C", "C", "C", "C", "Si", "Si", "Si", "Si", "Si", "Si", "Si", "Si", "Si", "C", "C", "C", "C", "C", "C", "C", "C", "C", "Si", "Si", "Si", "Si", "Si", "Si", "Si", "Si", "Si", "C", "C", "C", "C", "C", "C", "C", "C", "C", "Si", "Si", "Si", "Si", "Si", "Si", "Si", "Si", "Si", "C", "C", "C", "C", "C", "C", "C", "C", "C", "Si", "Si", "Si", "Si", "Si", "Si", "Si", "Si", "Si", "C", "C", "C", "C", "C", "C", "C", "C", "C", "Si", "Si", "Si", "Si", "Si", "Si", "Si", "Si", "Si", "C", "C", "C", "C", "C", "C", "C", "C", "C", "Si", "Si", "Si", "Si", "Si", "Si", "Si", "Si", "Si", "C", "C", "C", "C", "C", "C", "C", "C", "C", "Si", "Si", "Si", "Si", "Si", "Si", "Si", "Si", "Si", "Zn", "Zn", "Ag", "Zn", "Zn", "Ag", "Zn", "Ag", "Ag", "Zn", "Zn", "Zn", "Zn", "Ag", "Ag", "Ag", "Ag", "Zn", "Zn", "Zn", "Zn", "Ag", "Ag", "Ag", "Ag", "Zn", "Zn", "Zn", "Zn", "Ag", "Ag", "Ag", "Ag", "Zn", "Zn", "Zn", "Zn", "Ag", "Ag", "Ag", "Ag", "Zn", "Zn", "Zn", "Zn"], "cartesian_positions_angstrom": [[-0.14, 2.211, -14.673], [3.695, 1.79, -14.886], [-3.331, 6.864, -14.263], [1.383, 6.206, -14.27], [-1.773, 4.554, -14.217], [4.535, 4.525, -14.428], [6.391, 1.601, -14.036], [4.021, 7.986, -12.778], [1.754, 3.159, -12.824], [-1.143, 7.668, -12.881], [-1.315, 2.822, -12.292], [4.553, 2.652, -12.364], [-0.124, 5.255, -12.336], [3.152, 5.408, -12.35], [-3.109, 5.318, -12.28], [1.42, 7.762, -12.228], [1.542, 0.866, -11.704], [1.55, 2.638, -10.397], [3.055, 0.006, -10.386], [0.01, 0.022, -10.383], [7.691, 2.674, -10.338], [4.623, 2.67, -10.37], [-0.009, 5.316, -10.345], [3.079, 5.336, -10.357], [-3.085, 5.316, -10.326], [1.531, 7.991, -10.298], [6.154, 1.781, -9.788], [1.542, 4.435, -9.82], [3.112, 1.795, -9.767], [-0.009, 7.095, -9.788], [3.08, 7.106, -9.79], [-0.023, 1.799, -9.752], [4.605, 4.439, -9.774], [-1.542, 4.439, -9.754], [-3.086, 7.066, -9.759], [1.538, 4.429, -7.895], [6.152, 1.782, -7.873], [3.08, 1.774, -7.869], [0.004, 1.779, -7.861], [-0.015, 7.104, -7.877], [3.086, 7.108, -7.879], [4.609, 4.437, -7.867], [-1.54, 4.442, -7.855], [-3.078, 7.107, -7.864], [1.538, 6.213, -7.271], [4.62, 0.887, -7.249], [3.074, 3.555, -7.249], [7.687, 0.889, -7.248], [1.54, 0.89, -7.245], [6.148, 3.552, -7.242], [0.002, 3.558, -7.245], [4.609, 6.211, -7.245], [-1.538, 6.214, -7.239], [1.538, 6.214, -5.36], [4.615, 0.887, -5.348], [3.074, 3.551, -5.348], [4.615, 6.215, -5.346], [7.69, 0.889, -5.348], [6.151, 3.551, -5.343], [-1.539, 6.216, -5.342], [1.54, 0.888, -5.347], [0.002, 3.553, -5.346], [3.075, 7.103, -4.732], [6.152, 1.776, -4.728], [4.613, 4.439, -4.728], [-3.076, 7.104, -4.727], [0.0, 1.777, -4.729], [-1.538, 4.439, -4.728], [0.002, 7.103, -4.731], [3.077, 1.776, -4.729], [1.538, 4.44, -4.73], [3.076, 7.103, -2.836], [6.152, 1.776, -2.836], [4.614, 4.44, -2.836], [-3.076, 7.103, -2.836], [0.0, 1.776, -2.836], [-1.538, 4.44, -2.836], [0.0, 7.103, -2.836], [3.076, 1.776, -2.836], [1.538, 4.44, -2.836], [0.0, 0.0, -2.205], [7.69, 2.664, -2.205], [6.152, 5.327, -2.205], [-1.538, 7.991, -2.205], [1.538, 2.664, -2.205], [0.0, 5.327, -2.205], [1.538, 7.991, -2.205], [4.614, 2.664, -2.205], [3.076, 5.327, -2.205], [0.0, 0.0, -0.312], [7.69, 2.664, -0.312], [6.152, 5.327, -0.312], [-1.538, 7.991, -0.312], [1.538, 2.664, -0.312], [0.0, 5.327, -0.312], [1.538, 7.991, -0.312], [4.614, 2.664, -0.312], [3.076, 5.327, -0.312], [3.076, 7.103, 0.312], [6.152, 1.776, 0.312], [4.614, 4.44, 0.312], [-3.076, 7.103, 0.312], [0.0, 1.776, 0.312], [-1.538, 4.44, 0.312], [0.0, 7.103, 0.312], [3.076, 1.776, 0.312], [1.538, 4.44, 0.312], [3.076, 7.103, 2.199], [6.152, 1.776, 2.199], [4.614, 4.44, 2.199], [-3.076, 7.103, 2.199], [0.0, 1.776, 2.199], [-1.538, 4.44, 2.199], [0.0, 7.103, 2.199], [3.076, 1.776, 2.199], [1.538, 4.44, 2.199], [1.538, 6.215, 2.83], [4.614, 0.888, 2.83], [3.076, 3.552, 2.83], [4.614, 6.215, 2.83], [7.69, 0.888, 2.83], [6.152, 3.552, 2.83], [-1.538, 6.215, 2.83], [1.538, 0.888, 2.83], [0.0, 3.552, 2.83], [1.54, 6.216, 4.732], [4.614, 0.887, 4.732], [3.074, 3.551, 4.731], [4.614, 6.218, 4.73], [7.688, 0.891, 4.73], [6.153, 3.553, 4.731], [-1.536, 6.216, 4.729], [1.539, 0.892, 4.728], [0.0, 3.552, 4.726], [3.076, 7.108, 5.349], [6.149, 1.778, 5.353], [4.611, 4.439, 5.344], [-3.074, 7.108, 5.343], [-0.001, 1.778, 5.346], [-1.533, 4.44, 5.348], [0.002, 7.101, 5.353], [3.077, 1.776, 5.352], [1.534, 4.439, 5.35], [-1.532, 4.44, 7.244], [4.608, 4.442, 7.238], [-3.072, 7.112, 7.234], [0.004, 7.099, 7.253], [3.078, 7.114, 7.247], [-0.003, 1.779, 7.238], [1.53, 4.437, 7.25], [6.146, 1.781, 7.253], [3.08, 1.775, 7.25], [6.154, 5.334, 7.84], [-1.53, 7.988, 7.877], [-0.002, 5.329, 7.895], [3.067, 5.334, 7.849], [7.689, 2.665, 7.876], [1.534, 7.997, 7.88], [-4.605, 8.002, 7.869], [4.609, 2.671, 7.883], [1.535, 2.655, 7.87], [6.155, 5.339, 9.718], [-1.522, 7.987, 9.783], [3.056, 5.342, 9.748], [7.685, 2.669, 9.778], [-0.004, 5.329, 9.837], [1.533, 8.005, 9.787], [0.014, 0.017, 9.78], [4.601, 2.681, 9.812], [1.532, 2.65, 9.769], [-3.07, 7.097, 10.387], [-1.563, 4.444, 10.407], [4.615, 4.476, 10.349], [0.011, 7.112, 10.476], [6.15, 1.794, 10.435], [3.089, 7.116, 10.369], [1.546, 4.423, 10.403], [3.065, 1.772, 10.426], [-0.011, 1.792, 10.449], [-2.652, 7.032, 12.79], [4.432, 5.575, 12.472], [0.209, 7.084, 13.076], [5.972, 1.772, 12.855], [3.039, 7.731, 12.706], [-2.114, 4.388, 12.846], [1.8, 3.87, 12.706], [3.111, 1.42, 12.925], [-0.237, 2.12, 13.021], [-4.278, 8.25, 14.878], [4.222, 3.565, 13.888], [-0.023, 4.614, 14.48], [2.359, 8.557, 14.912], [-1.856, 7.426, 15.249], [2.561, 5.72, 14.48], [6.435, 3.237, 15.254], [1.926, 2.665, 15.196], [-0.551, 2.394, 16.135], [-3.82, 5.73, 14.952], [4.389, 1.47, 15.569], [0.67, 6.862, 15.912], [3.919, 4.233, 16.552], [1.714, 8.959, 17.426], [-0.977, 5.014, 16.901], [-3.335, 9.009, 17.469], [6.207, 3.551, 17.858], [3.336, 6.915, 16.868], [1.445, 3.898, 17.628], [-1.056, 7.656, 17.742], [1.101, 6.494, 18.803], [3.719, 2.302, 18.48], [-3.484, 6.199, 17.787], [-0.672, 2.702, 18.843], [3.364, 5.144, 19.044], [1.642, 9.616, 19.927], [-1.328, 5.395, 19.533], [-3.264, 9.384, 20.146], [-0.71, 8.166, 20.321], [1.184, 4.22, 20.456], [3.712, 7.87, 19.407], [5.454, 4.152, 20.255], [1.701, 7.486, 21.365], [3.377, 2.73, 21.252], [-3.323, 6.838, 20.494], [-1.397, 3.322, 21.414]]}}, {"contact_face": "(111)", "contact_strains_percent": [5.8, 5.8], "area_angstrom2": 57.4, "formula": "C63Ag21Si63Zn26", "electron_barrier_eV": 1.38, "hole_barrier_eV": 1.75, "interface_energy_J_per_m2": 1.63, "rough_electron_barrier_at_the_opposite_face_eV": 2.99, "k_mesh": [4, 4, 1], "largest_force_eV_per_angstrom": 0.052, "relaxation_settled": true, "thickest_mixed_layer_angstrom": 0.0, "contact_atoms": 47, "contact_atoms_over_3.6_angstrom_from_the_semiconductors": 31, "structure_from_the_learned_potential": {"lattice_angstrom": [[-1.538, 7.991, 0.0], [-6.152, -5.327, 0.0], [1.029, -2.913, 36.322]], "species": ["Ag", "Ag", "Ag", "Zn", "Ag", "Ag", "Zn", "Ag", "Zn", "Zn", "Zn", "Zn", "Zn", "Zn", "C", "C", "C", "C", "C", "C", "C", "Si", "Si", "Si", "Si", "Si", "Si", "Si", "C", "C", "C", "C", "C", "C", "C", "Si", "Si", "Si", "Si", "Si", "Si", "Si", "C", "C", "C", "C", "C", "C", "C", "Si", "Si", "Si", "Si", "Si", "Si", "Si", "C", "C", "C", "C", "C", "C", "C", "Si", "Si", "Si", "Si", "Si", "Si", "Si", "C", "C", "C", "C", "C", "C", "C", "Si", "Si", "Si", "Si", "Si", "Si", "Si", "C", "C", "C", "C", "C", "C", "C", "Si", "Si", "Si", "Si", "Si", "Si", "Si", "C", "C", "C", "C", "C", "C", "C", "Si", "Si", "Si", "Si", "Si", "Si", "Si", "C", "C", "C", "C", "C", "C", "C", "Si", "Si", "Si", "Si", "Si", "Si", "Si", "C", "C", "C", "C", "C", "C", "C", "Si", "Si", "Si", "Si", "Si", "Si", "Si", "Zn", "Zn", "Zn", "Zn", "Zn", "Zn", "Ag", "Ag", "Ag", "Ag", "Ag", "Ag", "Zn", "Zn", "Zn", "Ag", "Ag", "Ag", "Zn", "Zn", "Zn", "Ag", "Ag", "Ag", "Zn", "Zn", "Zn", "Ag", "Ag", "Ag", "Zn", "Zn", "Zn"], "cartesian_positions_angstrom": [[-3.564, 3.717, -14.301], [-0.446, 1.808, -14.417], [-4.734, -0.656, -14.43], [-1.22, 4.773, -14.374], [-1.578, -1.17, -14.48], [-6.242, 2.048, -14.334], [-3.004, 1.201, -14.488], [-4.489, -2.838, -12.613], [-6.074, 0.094, -12.307], [-3.058, 5.32, -12.32], [-0.101, 0.095, -12.353], [-1.658, 2.809, -12.369], [-4.715, 2.623, -12.296], [-3.074, -0.25, -12.341], [-4.603, -2.672, -10.386], [-6.152, 0.007, -10.347], [-3.071, 5.328, -10.348], [-0.012, -0.0, -10.362], [-1.549, 2.673, -10.377], [-4.616, 2.654, -10.329], [-3.076, -0.008, -10.369], [-3.073, 1.766, -9.798], [-6.144, -3.542, -9.83], [-4.619, 4.445, -9.8], [-4.615, -0.906, -9.812], [-6.164, 1.778, -9.778], [-1.537, 4.442, -9.788], [-1.539, -0.889, -9.785], [-3.074, 1.772, -7.879], [-6.155, -3.551, -7.891], [-4.615, 4.438, -7.876], [-6.16, 1.779, -7.869], [-4.611, -0.891, -7.885], [-1.536, 4.436, -7.876], [-1.535, -0.893, -7.874], [-4.614, 0.888, -7.267], [-1.537, 0.884, -7.266], [-3.076, 3.548, -7.264], [-6.156, 3.556, -7.261], [-3.075, -1.778, -7.259], [-6.149, -1.779, -7.262], [-1.539, 6.21, -7.258], [-1.536, 0.889, -5.351], [-3.075, 3.549, -5.35], [-6.148, -1.777, -5.348], [-1.54, 6.218, -5.352], [-3.079, -1.775, -5.347], [-4.616, 0.882, -5.352], [-6.154, 3.555, -5.347], [-6.152, -3.551, -4.734], [-1.537, 4.441, -4.738], [-4.614, -0.889, -4.734], [-6.153, 1.776, -4.738], [-1.54, -0.888, -4.737], [-3.078, 1.773, -4.738], [-4.612, 4.44, -4.736], [-6.152, -3.552, -2.836], [-1.538, 4.44, -2.836], [-4.614, -0.888, -2.836], [-6.152, 1.776, -2.836], [-1.538, -0.888, -2.836], [-3.076, 1.776, -2.836], [-4.614, 4.44, -2.836], [-4.614, -2.664, -2.205], [-6.152, 0.0, -2.205], [-3.076, 0.0, -2.205], [-4.614, 2.664, -2.205], [0.0, 0.0, -2.205], [-1.538, 2.664, -2.205], [-3.076, 5.327, -2.205], [-4.614, -2.664, -0.312], [-6.152, 0.0, -0.312], [-3.076, 0.0, -0.312], [-4.614, 2.664, -0.312], [0.0, 0.0, -0.312], [-1.538, 2.664, -0.312], [-3.076, 5.327, -0.312], [-6.152, -3.552, 0.312], [-1.538, 4.44, 0.312], [-4.614, -0.888, 0.312], [-6.152, 1.776, 0.312], [-1.538, -0.888, 0.312], [-3.076, 1.776, 0.312], [-4.614, 4.44, 0.312], [-6.152, -3.552, 2.199], [-1.538, 4.44, 2.199], [-4.614, -0.888, 2.199], [-6.152, 1.776, 2.199], [-1.538, -0.888, 2.199], [-3.076, 1.776, 2.199], [-4.614, 4.44, 2.199], [-1.538, 0.888, 2.83], [-3.076, 3.552, 2.83], [-6.152, -1.776, 2.83], [-1.538, 6.215, 2.83], [-3.076, -1.776, 2.83], [-4.614, 0.888, 2.83], [-6.152, 3.552, 2.83], [-1.533, 0.887, 4.729], [-3.075, 3.551, 4.73], [-6.153, -1.777, 4.724], [-1.528, 6.21, 4.728], [-3.074, -1.779, 4.728], [-4.611, 0.887, 4.726], [-6.153, 3.546, 4.726], [-6.149, -3.55, 5.351], [-1.535, 4.437, 5.346], [-4.615, -0.89, 5.347], [-6.146, 1.774, 5.346], [-1.531, -0.892, 5.341], [-3.074, 1.773, 5.349], [-4.618, 4.435, 5.352], [-3.074, 1.779, 7.249], [-4.61, 4.432, 7.255], [-1.536, 4.431, 7.234], [-6.151, -3.55, 7.246], [-6.148, 1.774, 7.237], [-4.616, -0.89, 7.238], [-1.535, -0.894, 7.232], [-4.611, 2.659, 7.894], [-1.536, 2.661, 7.876], [-7.691, 2.664, 7.854], [-4.609, -2.664, 7.879], [-6.154, -0.004, 7.852], [-3.072, 5.324, 7.86], [-3.074, -0.003, 7.853], [-4.605, 2.65, 9.832], [-4.6, -2.664, 9.784], [-1.53, 2.656, 9.789], [-6.162, -0.002, 9.743], [-7.696, 2.663, 9.754], [-3.073, 5.318, 9.739], [-3.082, -0.002, 9.744], [-6.129, -3.547, 10.43], [-6.172, 1.768, 10.387], [-4.622, -0.884, 10.402], [-1.547, -0.896, 10.386], [-4.594, 4.45, 10.443], [-1.548, 4.444, 10.388], [-3.056, 1.747, 10.454], [0.508, 0.408, 12.628], [-2.538, 3.927, 12.779], [-0.084, 2.813, 12.89], [-4.848, 2.066, 12.929], [-4.351, -0.725, 12.79], [-1.647, -1.228, 12.75], [-0.694, 5.713, 12.594], [-3.426, -3.29, 13.112], [-2.443, 1.329, 13.044], [-0.607, 0.481, 15.088], [-2.259, 5.633, 15.023], [-5.506, 0.288, 15.07], [-3.012, -0.85, 14.844], [-5.674, 2.894, 15.368], [-1.456, 3.157, 15.044], [-0.962, 6.796, 17.264], [-3.053, 1.449, 16.259], [-4.966, -2.548, 15.453], [-4.955, -0.468, 17.471], [-0.608, 1.284, 17.646], [-3.81, 4.135, 16.492], [-2.267, -1.207, 17.304], [-4.598, 2.22, 18.302], [-1.395, 3.923, 17.597], [-0.202, 5.705, 19.637], [-2.262, 2.084, 19.618], [-4.223, -2.955, 17.96], [-3.593, -0.526, 19.721], [1.043, 0.692, 19.742], [-3.567, 4.644, 19.455], [-0.971, -0.872, 19.583], [-4.596, 1.962, 21.002], [0.119, 3.194, 19.714]]}, "structure_relaxed_in_r2scan": {"lattice_angstrom": [[-1.538, 7.991, 0.0], [-6.152, -5.327, 0.0], [1.022, -2.92, 36.362]], "species": ["Ag", "Ag", "Ag", "Zn", "Ag", "Ag", "Zn", "Ag", "Zn", "Zn", "Zn", "Zn", "Zn", "Zn", "C", "C", "C", "C", "C", "C", "C", "Si", "Si", "Si", "Si", "Si", "Si", "Si", "C", "C", "C", "C", "C", "C", "C", "Si", "Si", "Si", "Si", "Si", "Si", "Si", "C", "C", "C", "C", "C", "C", "C", "Si", "Si", "Si", "Si", "Si", "Si", "Si", "C", "C", "C", "C", "C", "C", "C", "Si", "Si", "Si", "Si", "Si", "Si", "Si", "C", "C", "C", "C", "C", "C", "C", "Si", "Si", "Si", "Si", "Si", "Si", "Si", "C", "C", "C", "C", "C", "C", "C", "Si", "Si", "Si", "Si", "Si", "Si", "Si", "C", "C", "C", "C", "C", "C", "C", "Si", "Si", "Si", "Si", "Si", "Si", "Si", "C", "C", "C", "C", "C", "C", "C", "Si", "Si", "Si", "Si", "Si", "Si", "Si", "C", "C", "C", "C", "C", "C", "C", "Si", "Si", "Si", "Si", "Si", "Si", "Si", "Zn", "Zn", "Zn", "Zn", "Zn", "Zn", "Ag", "Ag", "Ag", "Ag", "Ag", "Ag", "Zn", "Zn", "Zn", "Ag", "Ag", "Ag", "Zn", "Zn", "Zn", "Ag", "Ag", "Ag", "Zn", "Zn", "Zn", "Ag", "Ag", "Ag", "Zn", "Zn", "Zn"], "cartesian_positions_angstrom": [[-3.523, 3.768, -14.283], [-0.405, 1.833, -14.433], [-4.762, -0.645, -14.405], [-1.229, 4.94, -14.472], [-1.638, -1.104, -14.434], [-6.246, 2.107, -14.358], [-3.013, 1.244, -14.442], [-4.473, -2.843, -12.61], [-6.103, 0.179, -12.292], [-3.055, 5.372, -12.281], [-0.104, 0.127, -12.325], [-1.667, 2.739, -12.344], [-4.734, 2.646, -12.283], [-3.117, -0.255, -12.311], [-4.607, -2.676, -10.374], [-6.153, -0.004, -10.339], [-3.07, 5.323, -10.322], [-0.01, -0.009, -10.348], [-1.547, 2.661, -10.369], [-4.621, 2.648, -10.321], [-3.076, -0.012, -10.348], [-3.075, 1.764, -9.787], [-6.149, -3.553, -9.807], [-4.62, 4.438, -9.783], [-4.617, -0.908, -9.795], [-6.168, 1.77, -9.761], [-1.536, 4.43, -9.774], [-1.536, -0.891, -9.764], [-3.074, 1.767, -7.876], [-6.15, -3.553, -7.883], [-4.613, 4.433, -7.87], [-6.155, 1.771, -7.861], [-4.612, -0.896, -7.877], [-1.535, 4.432, -7.867], [-1.538, -0.892, -7.862], [-4.613, 0.881, -7.255], [-1.534, 0.886, -7.253], [-3.075, 3.544, -7.254], [-6.154, 3.549, -7.252], [-3.077, -1.781, -7.251], [-6.149, -1.783, -7.254], [-1.54, 6.209, -7.245], [-1.536, 0.887, -5.348], [-3.076, 3.548, -5.349], [-6.151, -1.779, -5.348], [-1.538, 6.212, -5.344], [-3.076, -1.779, -5.346], [-4.613, 0.885, -5.348], [-6.153, 3.55, -5.347], [-6.151, -3.553, -4.732], [-1.538, 4.436, -4.732], [-4.614, -0.89, -4.733], [-6.151, 1.774, -4.733], [-1.538, -0.889, -4.732], [-3.075, 1.773, -4.733], [-4.614, 4.437, -4.733], [-6.152, -3.552, -2.836], [-1.538, 4.44, -2.836], [-4.614, -0.888, -2.836], [-6.152, 1.776, -2.836], [-1.538, -0.888, -2.836], [-3.076, 1.776, -2.836], [-4.614, 4.44, -2.836], [-4.614, -2.664, -2.205], [-6.152, 0.0, -2.205], [-3.076, 0.0, -2.205], [-4.614, 2.664, -2.205], [0.0, 0.0, -2.205], [-1.538, 2.664, -2.205], [-3.076, 5.327, -2.205], [-4.614, -2.664, -0.312], [-6.152, 0.0, -0.312], [-3.076, 0.0, -0.312], [-4.614, 2.664, -0.312], [0.0, 0.0, -0.312], [-1.538, 2.664, -0.312], [-3.076, 5.327, -0.312], [-6.152, -3.552, 0.312], [-1.538, 4.44, 0.312], [-4.614, -0.888, 0.312], [-6.152, 1.776, 0.312], [-1.538, -0.888, 0.312], [-3.076, 1.776, 0.312], [-4.614, 4.44, 0.312], [-6.152, -3.552, 2.199], [-1.538, 4.44, 2.199], [-4.614, -0.888, 2.199], [-6.152, 1.776, 2.199], [-1.538, -0.888, 2.199], [-3.076, 1.776, 2.199], [-4.614, 4.44, 2.199], [-1.538, 0.888, 2.83], [-3.076, 3.552, 2.83], [-6.152, -1.776, 2.83], [-1.538, 6.215, 2.83], [-3.076, -1.776, 2.83], [-4.614, 0.888, 2.83], [-6.152, 3.552, 2.83], [-1.536, 0.889, 4.732], [-3.075, 3.55, 4.73], [-6.149, -1.777, 4.729], [-1.534, 6.215, 4.733], [-3.072, -1.779, 4.73], [-4.611, 0.888, 4.733], [-6.151, 3.551, 4.731], [-6.15, -3.55, 5.35], [-1.536, 4.436, 5.346], [-4.609, -0.891, 5.345], [-6.147, 1.777, 5.35], [-1.534, -0.888, 5.346], [-3.074, 1.777, 5.351], [-4.612, 4.436, 5.348], [-3.072, 1.777, 7.253], [-4.609, 4.434, 7.246], [-1.534, 4.432, 7.241], [-6.146, -3.55, 7.249], [-6.142, 1.777, 7.253], [-4.604, -0.895, 7.239], [-1.532, -0.888, 7.24], [-4.603, 2.665, 7.886], [-1.532, 2.658, 7.882], [-7.686, 2.667, 7.866], [-4.603, -2.669, 7.876], [-6.145, -0.009, 7.851], [-3.071, 5.325, 7.862], [-3.07, -0.0, 7.869], [-4.595, 2.663, 9.828], [-4.591, -2.673, 9.785], [-1.528, 2.653, 9.807], [-6.139, -0.018, 9.745], [-7.685, 2.668, 9.774], [-3.068, 5.323, 9.752], [-3.066, -0.004, 9.766], [-6.122, -3.543, 10.432], [-6.158, 1.757, 10.368], [-4.599, -0.898, 10.402], [-1.535, -0.901, 10.407], [-4.586, 4.455, 10.45], [-1.541, 4.445, 10.402], [-3.056, 1.744, 10.452], [0.469, 0.459, 12.734], [-2.444, 3.951, 12.787], [-0.073, 2.866, 12.881], [-4.826, 2.092, 12.736], [-4.333, -0.703, 12.775], [-1.678, -1.185, 12.769], [-0.685, 5.8, 12.609], [-3.342, -3.299, 13.1], [-2.452, 1.365, 13.098], [-0.694, 0.437, 15.142], [-2.26, 5.614, 15.021], [-5.561, 0.1, 15.078], [-3.03, -0.956, 14.865], [-5.717, 2.718, 15.152], [-1.413, 3.114, 15.112], [-0.93, 6.842, 17.232], [-3.218, 1.409, 16.127], [-4.943, -2.713, 15.441], [-5.09, -0.527, 17.517], [-0.59, 1.44, 17.549], [-3.929, 4.122, 16.291], [-2.266, -1.195, 17.332], [-4.541, 2.275, 18.313], [-1.641, 3.979, 17.627], [-0.195, 5.786, 19.61], [-2.157, 2.016, 19.639], [-4.176, -2.974, 17.953], [-3.607, -0.418, 19.732], [0.984, 0.723, 19.749], [-3.634, 4.677, 19.554], [-1.004, -0.895, 19.633], [-4.555, 2.029, 20.974], [0.125, 3.289, 19.601]]}}], "notes_on_the_results": {"notes": ["in cell 2 the thin contact has sheared, changed its structure or lost its order, as most atoms in its middle have left its crystal's sites, and the interface energy includes what that gained"]}, "run_times": ["structure search with the learned potential PET-MAD, 2 runs (173 to 224 atoms): 653 to 793 s each on 16 vCPUs (AMD EPYC).", "r²SCAN relaxation in our DFT code, 2 runs (173 to 224 atoms): 137 to 363 s each on 16 vCPUs (AMD EPYC).", "r²SCAN single point in our DFT code (224 atoms): 2,051 s on 16 vCPUs (AMD EPYC).", "r²SCAN single point in our DFT code (173 atoms): 200 s on 16 vCPUs (AMD EPYC)."]}